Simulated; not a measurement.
{"formula": "Er2Ni2In", "space_group": "Cmmm", "property": "surface energy and work function", "of": {"face": "(1 1 0)", "termination": "Er, with Ni at 0.60 Å beneath it as cut"}, "method": {"name": "r²SCAN on a slab", "program": "our DFT code", "known_error": "In our r²SCAN tests, work functions were 0.2 eV too low on average and up to 0.7 (37 faces of 16 crystals), and five elements' mean surface energies within 21% of measurement; compounds' are untested."}, "notes": ["The slab has no spin, so any moment that Ni would take up at the face is left out.", "The surface stress is rough: in our test on one face of a metal, it went from 0.8 to 1.9 N/m with the mesh and the thickness.", "The cut breaks 15.2 Er–In (3.29 Å), 15.2 Er–Ni (2.77 Å) and 3.8 Ni–Ni (2.40 Å) bonds per nm², for the two new faces together.", "The slab is bare and stoichiometric. A learned potential (PET-OMat) chose its cut and starting positions, from which r²SCAN relaxed it. A reconstruction may have been missed, and no other thickness was tried.", "The remaining notes are on the crystal's structure and ground state.", "Er is calculated as trivalent, with its 4f electrons held in the core, so their moment and levels are left out. Its PAW file is pslibrary's, regenerated with an added f projector that was set by agreement with VASP."], "values": {"surface_energy_J_per_m2": 1.54, "work_function_eV": 3.18, "tensile_surface_stress_averaged_over_directions_N_per_m": 1.4, "outer_atoms_move_out_from_slab_middle_A": {"Er": -0.13}}, "structure": {"cell": {"a": 3.859, "b": 14.092, "c": 3.597}, "sites": [["Er", "4i", 0, 0.139, 0], ["Ni", "4j", 0, 0.3008, 0.5], ["In", "2c", 0.5, 0, 0.5]], "relaxed_in": "r²SCAN", "starting_structure": "a calculated one from the Materials Project", "slab": {"atoms": 20, "thickness_A": 14.9, "surface_cell": {"a": 3.6, "b": 7.31, "gamma": 90.0}}}, "ground_state": {"method": "r²SCAN", "program": "our DFT code", "energy_above_hull_meV_per_atom": 0, "magnetic_order_without_4f_moments": "none"}, "run_times": {"this_property": ["The learned potential PET-OMat, first guess at the structure, which DFT may not use (5 atoms): 8 s on 4 vCPUs (AMD EPYC).", "The learned potential PET-OMat, screening and relaxations of candidate slabs, 3 runs (at most 112 atoms): from 26 s (1 face) to 87 s (12 faces) on 16 vCPUs, summing to 2.7 min.", "Our DFT code, r²SCAN relaxation in a fixed cell, 4 runs (cell with vacuum): from 28 s (20 atoms, 50 k-points, 4 steps) to 67 s (40 atoms, 30 k-points, 5 steps) on 16 vCPUs, summing to 3.1 min.", "Our DFT code, r²SCAN single point, 4 runs: from 64 s (5 atoms, 2,128 k-points) to 1.7 min (10 atoms, 224 k-points, cell with vacuum) on 4 vCPUs (Intel Xeon), summing to 5.0 min.", "Our DFT code, r²SCAN single point, 4 runs: from 26 s (10 atoms, 1,064 k-points) to 54 s (40 atoms, 56 k-points, cell with vacuum) on 16 vCPUs, summing to 2.7 min.", "Together these used 2.6 vCPU-hours.", "These runs were for 4 cuts of its faces together."]}}